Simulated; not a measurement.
{"formula": "Ti7NiC5", "space_group": "Cmcm", "property": "optical response and colour of a metal", "method": {"name": "r²SCAN", "program": "dft", "known_error": "In our tests on 21 metals, its reflectance near 633 nm missed the measured one by 4 percentage points in the median, but by 19 to 28 in copper, TiN and AuAl₂, and in an earlier test by 38 in VN."}, "notes": ["The spectrum is that of independent particles, without local fields or spin–orbit coupling. The free electrons' damping isn't calculated, but taken as 0.1 eV. The transitions between bands are smeared by 0.1 eV, and their lifetimes, which would smooth peaks and dips, are left out.", "A reflectance is a flat surface's at normal incidence, and the colour is that of its mirror reflection in daylight. They and ε are means over polarisations. The film is free-standing and has that mean ε, and the sunlight is AM1.5G. The sphere is far smaller than the wavelength, and a value for a range is a mean over photon energy.", "The lowest plasmon is taken as the first energy at which ε₁ rises through zero with an ε₂ under 2, or under 5 if that zero is sharp. The strongest peak of energy loss can lie far higher. Over 8 eV ε₁ often grazes zero, so the plasmon can be many eV wide, and another zero could have counted. Its energy hasn't been tested against measurement."], "values": {"unscreened_plasma_energy_of_free_electrons_eV": 2.68, "least_unscreened_plasma_energy_over_polarisations_eV": 1.35, "polarisation_of_plasmon_and_onset": "along a", "lowest_plasmon_eV": 11.83, "interband_onset_eV": null, "reflectance_percent": {"450 nm": 46, "550 nm": 47, "633 nm": 48, "650 nm": 49}, "permittivity_at_633_nm": {"ε1": 4.9, "ε2": 18}, "interband_ε2": {"0.5 eV": 56, "0.75 eV": 46, "1 eV": 32, "1.25 eV": 26, "1.5 eV": 22, "2 eV": 18, "3 eV": 16, "5 eV": 10}, "colour_CIELAB": {"L*": 75, "a*": 0, "b*": 2, "C*": 2}, "sunlight_absorbed_by_an_opaque_piece_percent": 47, "daylight_through_a_10_nm_film_percent": 25, "width_of_hyperbolic_range_eV": 0.0, "absorption_of_a_small_sphere_in_water_um2_per_um3": {"400 to 700 nm": 13, "700 to 1350 nm": 5.6}, "mean_interband_ε2_from_800_to_2500_nm": 35}, "structure": {"cell": {"a": 3.076, "b": 10.209, "c": 18.801}, "sites": [["Ti", "4c", 0, 0.4723, 0.25], ["Ti", "8f", 0, 0.0888, 0.601], ["Ti", "8f", 0, 0.1754, 0.1658], ["Ti", "8f", 0, 0.3634, 0.534], ["Ni", "4c", 0, 0.7964, 0.25], ["C", "4a", 0, 0, 0], ["C", "8f", 0, 0.2739, 0.0705], ["C", "8f", 0, 0.4551, 0.6408]], "relaxed_in": "r²SCAN", "starting_structure": "a calculated one from the Alexandria database"}, "ground_state": {"method": "r²SCAN", "program": "dft", "energy_above_hull_meV_per_atom": 23, "magnetic_order": "none"}, "notes_on_the_results": {"notes": ["The free electrons' plasma energy is 2.68 eV (3.8 along a, 2.2 along b and 1.3 along c). The plasmon is given for light polarised along a, where the crystal conducts best. That polarisation's ε₁ first rises through zero at 1.43 eV, but with an ε₂ of 20 that is too damped to count as a plasmon. The lowest zero that is sharp, or has little loss, is the plasmon at 11.83 eV.", "For light polarised along a, the ε₂ of the transitions between bands is already over 1 at 0.3 eV, the lowest energy that is looked at, so no onset is given. A clear window, in which it stays under 1 just above the plasmon, is looked for only where the plasmon lies under 5 eV.", "At 633 nm, depending on the polarisation, it reflects 47% along a, 49% along b and 49% along c, a contrast of 2 points.", "The absorption of a small sphere of it in water has no strong, clear peak between 0.5 and 5 eV, but rises to 46 μm² per μm³ by 5 eV. The sphere's plasmon needs ε₁ near −3.5 and a small ε₂.", "From 3.64 eV to 4.95 eV, ε₁ is negative for one polarisation and positive for another, and that is the widest of several such stretches. But to count as hyperbolic it has to be larger in size than ε₂ in both, and no such range is 0.05 eV wide. Within that stretch it comes nearest at 4.08 eV, where ε is −0.96 + 11i along a, 0.25 + 13i along b and 2.1 + 10i along c."]}, "run_times": {"this_property": ["r²SCAN single point with independent-particle optics (26 atoms, 300 k-points, 301 bands, k·p interpolation between the k-points): 3.7 min on 16 vCPUs (Intel Xeon)."]}}